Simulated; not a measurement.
{"material": "monolayer Bi₂Se₃ on 1T-TaS₂", "family": "contacts to monolayer semiconductors", "design": {"channel": "Bi2Se3", "contact": "1T-TaS2", "face": null}, "system": "monolayer Bi₂Se₃ on 1T-TaS₂", "channel": "Bi₂Se₃", "contact": "1T-TaS₂", "contact_structure": "1T", "contact_face": "(0001)", "method": "One unstrained sheet on a slab of the contact, relaxed in r²SCAN+rVV10 by our DFT code, with 0.1 eV of Gaussian smearing, from a structure that the learned potential PET-MAD had chosen and relaxed. The Fermi level and the electrostatic potential are from r²SCAN+rVV10 single points in our DFT code. The work of separation is from r²SCAN+rVV10 single points on the whole and its two parts, in our DFT code. The free sheet's HSE06 band edges, from our DFT code, with spin–orbit shifts from HSE06 runs with and without the coupling in our DFT code, are placed by the electrostatic potential at the sheet's innermost atoms. The values are the cells' weighted mean. The contact's top face has distorted and its underside hasn't, so the change in the vacuum level is counted from that top face, with the sheet removed and the contact's atoms left in place. That face's work function is from a single point on each bare slab, in r²SCAN+rVV10 in our DFT code, and wasn't checked against experiment. The check against measurements used spin–orbit shifts from r²SCAN+rVV10 in VASP, and wasn't repeated with the shifts that are used here.", "check_against_measurements": {"summary": "Against published spectra of 18 monolayers on clean conductors (such as those of Bruix et al.), hole barriers were 0.20 eV off (root mean square, and 0.64 at worst), and the change from one channel to another 0.13 eV off, while three monolayer transistors' electron barriers (Xing et al. and Liu et al.) were 0.16 to 0.63 eV under the calculated ones. The change from one contact to another is much less sure: in those spectra it was 0.23 eV off, no better than predicting no change (0.20), and in devices, mostly of thicker flakes that were calculated as one sheet, it was 0.34 eV off against 0.42, a gain that rests on one laboratory's series, with only 5 of 14 large calculated changes measured at half their size or more. One more measured contact gave no result, as its relaxation didn't settle. A later comparison, with one spectrum each of MoSSe, WSSe, PtTe₂, phosphorene, arsenene and PbI₂ (such as that of Sakano et al.), was worse: their hole barriers were 0.38 eV off (0.73 for phosphorene), and a change of channel 0.41 eV, against 0.73 for predicting none. Beyond those, only the dichalcogenides of Mo and W, PtSe₂, InSe and GaSe were compared. The other properties, the metallic compounds and most of the other contacts weren't.", "properties": {"electron barrier": {"bar": "missed, with an error of 0.23 eV in a change of contact in spectra, against 0.20 for predicting no change, though it met the bar in devices and, over all the spectra, for a change of channel", "least_change_taken_as_resolved": "0.45 eV"}, "hole barrier": {"bar": "missed, with an error of 0.23 eV in a change of contact in spectra, against 0.20 for predicting no change, though it met the bar in devices and, over all the spectra, for a change of channel", "least_change_taken_as_resolved": "0.45 eV"}}, "failed": {"a barrier's change between two contacts, against spectra": "an error in a change of 0.23 eV, against a bar of 0.40 and 0.20 for predicting no change, though it beat that against devices"}}, "limits": "This is an ideal, clean and static contact to an undoped sheet, unlike a metal that is evaporated straight onto one. The free sheet's edges are moved rigidly, which leaves out the contact's screening of the gap and the mixing of their states. Barriers read from transistors can be far lower. Only pure Fe, Co and Ni have spin, and no charge density wave is looked for, though a contact's free top layer can relax into one. The sheet can shift one thin slab's work function by up to about 0.3 eV.", "caution": "Some of these results are doubtful; see the notes after them.", "definitions": "The electron barrier is the sheet's conduction edge less the Fermi level, and the hole barrier the Fermi level less its valence edge. The spacing is between the two facing planes of atoms. The work of separation parts the two without letting either relax.", "free_sheet": {"structure": "quintuple layer", "lattice_A": [4.129, 4.129], "ionisation_energy_eV": 6.283, "electron_affinity_eV": 5.511}, "values": {"electron_barrier_eV": -0.335, "hole_barrier_eV": 1.107, "work_function_of_slab_underside_eV": 5.209, "work_function_of_bare_top_face_eV": 5.269, "vacuum_level_change_on_adding_sheet_eV": -0.084, "rigid_work_of_separation_J_per_m2": 0.272, "spacing_between_outer_planes_A": 3.207}, "cells": [{"contact_thickness": "2 layers", "contact_strains": [0.0209, 0.0209], "area_A2": 132.91, "weight": 0.544, "values": {"electron_barrier_eV": -0.303, "hole_barrier_eV": 1.075, "work_function_of_slab_underside_eV": 5.213, "work_function_of_bare_top_face_eV": 5.283, "vacuum_level_change_on_adding_sheet_eV": -0.069, "rigid_work_of_separation_J_per_m2": 0.264, "spacing_between_outer_planes_A": 3.215}, "largest_force_eV_per_A": 0.029, "structure_from_learned_potential": {"cell_A": [[12.388, 0.0, 0.0], [-6.194, 10.729, 0.0], [0.0, 0.0, 33.408]], "symbols": ["Bi", "Bi", "Se", "Se", "Se", "Bi", "Bi", "Se", "Se", "Se", "Bi", "Bi", "Se", "Se", "Se", "Bi", "Bi", "Se", "Se", "Se", "Bi", "Bi", "Se", "Se", "Se", "Bi", "Bi", "Se", "Se", "Se", "Bi", "Bi", "Se", "Se", "Se", "Bi", "Bi", "Se", "Se", "Se", "Bi", "Bi", "Se", "Se", "Se", "S", "S", "S", "S", "S", "S", "S", "S", "S", "S", "S", "S", "S", "Ta", "Ta", "Ta", "Ta", "Ta", "Ta", "Ta", "Ta", "Ta", "Ta", "Ta", "Ta", "Ta", "S", "S", "S", "S", "S", "S", "S", "S", "S", "S", "S", "S", "S", "S", "S", "S", "S", "S", "S", "S", "S", "S", "S", "S", "S", "S", "Ta", "Ta", "Ta", "Ta", "Ta", "Ta", "Ta", "Ta", "Ta", "Ta", "Ta", "Ta", "Ta", "S", "S", "S", "S", "S", "S", "S", "S", "S", "S", "S", "S", "S"], "positions_A": [[10.169, -0.091, 24.853], [12.245, 1.108, 20.945], [10.179, 2.297, 22.894], [10.197, -0.078, 19.389], [12.236, 1.104, 26.408], [8.104, 3.483, 24.853], [10.178, 4.683, 20.955], [8.104, 5.87, 22.895], [8.116, 3.483, 19.39], [10.172, 4.676, 26.407], [6.04, 7.06, 24.852], [8.116, 8.26, 20.969], [6.044, 9.46, 22.897], [6.073, 7.052, 19.404], [8.105, 8.256, 26.408], [14.297, -0.092, 24.86], [16.365, 1.099, 20.966], [14.307, 2.303, 22.894], [14.312, -0.092, 19.389], [16.37, 1.105, 26.407], [12.232, 3.483, 24.854], [14.296, 4.687, 20.956], [12.235, 5.871, 22.897], [12.234, 3.503, 19.388], [14.305, 4.678, 26.402], [10.167, 7.06, 24.86], [12.246, 8.27, 20.968], [10.177, 9.447, 22.903], [10.18, 7.085, 19.41], [12.238, 8.251, 26.407], [18.428, -0.092, 24.859], [20.505, 1.108, 20.951], [18.442, 2.287, 22.894], [18.437, -0.082, 19.396], [20.497, 1.103, 26.407], [16.362, 3.483, 24.852], [18.44, 4.672, 20.956], [16.37, 5.874, 22.892], [16.355, 3.475, 19.413], [18.432, 4.682, 26.402], [14.299, 7.06, 24.852], [16.382, 8.261, 20.951], [14.316, 9.447, 22.897], [14.309, 7.088, 19.405], [16.363, 8.256, 26.403], [0.018, -0.01, 16.078], [3.477, 0.858, 16.15], [1.003, 3.265, 16.031], [-1.438, 5.757, 16.259], [-3.718, 8.25, 16.26], [6.758, 1.658, 16.221], [4.439, 4.169, 16.08], [1.935, 6.598, 15.99], [-0.456, 9.019, 16.172], [10.026, 2.537, 16.29], [7.684, 4.975, 16.209], [5.271, 7.49, 16.045], [2.859, 9.964, 16.105], [1.6, 1.116, 14.715], [5.036, 2.182, 14.623], [2.534, 4.536, 14.702], [-0.226, 7.045, 14.655], [-2.386, 9.595, 14.672], [8.178, 3.06, 14.679], [6.006, 5.659, 14.652], [3.266, 8.166, 14.571], [0.778, 10.484, 14.7], [-1.166, 3.925, 14.662], [-3.308, 6.361, 14.672], [6.948, 8.734, 14.674], [10.395, 0.828, 14.649], [-0.418, 1.959, 13.278], [2.933, 2.694, 13.215], [0.487, 5.197, 13.256], [-1.912, 7.712, 13.107], [-4.225, 10.146, 13.074], [6.27, 3.65, 13.161], [3.865, 6.086, 13.266], [1.348, 8.528, 13.199], [5.231, 0.281, 13.122], [9.498, 4.434, 13.103], [7.242, 6.928, 13.052], [4.811, 9.438, 13.27], [8.525, 1.094, 13.196], [0.0, 0.0, 9.959], [3.335, 0.825, 9.959], [0.953, 3.301, 9.959], [-1.429, 5.777, 9.959], [-3.812, 8.253, 9.959], [6.671, 1.651, 9.959], [4.288, 4.126, 9.959], [1.906, 6.602, 9.959], [-0.476, 9.078, 9.959], [10.006, 2.476, 9.959], [7.624, 4.952, 9.959], [5.241, 7.428, 9.959], [2.859, 9.903, 9.959], [1.429, 1.376, 8.482], [4.765, 2.201, 8.482], [2.382, 4.677, 8.482], [0.0, 7.152, 8.482], [-2.382, 9.628, 8.482], [8.1, 3.026, 8.482], [5.718, 5.502, 8.482], [3.335, 7.978, 8.482], [0.953, 10.454, 8.482], [-0.953, 3.851, 8.482], [-3.335, 6.327, 8.482], [6.671, 8.803, 8.482], [10.482, 0.55, 8.482], [-0.476, 1.926, 7.0], [2.859, 2.751, 7.0], [0.476, 5.227, 7.0], [-1.906, 7.703, 7.0], [-4.288, 10.178, 7.0], [6.194, 3.576, 7.0], [3.812, 6.052, 7.0], [1.429, 8.528, 7.0], [5.241, 0.275, 7.0], [9.53, 4.402, 7.0], [7.147, 6.877, 7.0], [4.765, 9.353, 7.0], [8.577, 1.1, 7.0]]}, "structure_after_dft": {"cell_A": [[12.388, 0.0, 0.0], [-6.194, 10.729, 0.0], [0.0, 0.0, 33.408]], "symbols": ["Bi", "Bi", "Se", "Se", "Se", "Bi", "Bi", "Se", "Se", "Se", "Bi", "Bi", "Se", "Se", "Se", "Bi", "Bi", "Se", "Se", "Se", "Bi", "Bi", "Se", "Se", "Se", "Bi", "Bi", "Se", "Se", "Se", "Bi", "Bi", "Se", "Se", "Se", "Bi", "Bi", "Se", "Se", "Se", "Bi", "Bi", "Se", "Se", "Se", "S", "S", "S", "S", "S", "S", "S", "S", "S", "S", "S", "S", "S", "Ta", "Ta", "Ta", "Ta", "Ta", "Ta", "Ta", "Ta", "Ta", "Ta", "Ta", "Ta", "Ta", "S", "S", "S", "S", "S", "S", "S", "S", "S", "S", "S", "S", "S", "S", "S", "S", "S", "S", "S", "S", "S", "S", "S", "S", "S", "S", "Ta", "Ta", "Ta", "Ta", "Ta", "Ta", "Ta", "Ta", "Ta", "Ta", "Ta", "Ta", "Ta", "S", "S", "S", "S", "S", "S", "S", "S", "S", "S", "S", "S", "S"], "positions_A": [[10.181, -0.081, 24.744], [12.244, 1.111, 20.844], [10.183, 2.303, 22.796], [10.195, -0.075, 19.29], [12.245, 1.112, 26.301], [8.115, 3.491, 24.742], [10.179, 4.686, 20.855], [8.106, 5.876, 22.8], [8.114, 3.481, 19.298], [10.18, 4.683, 26.3], [6.05, 7.07, 24.74], [8.119, 8.263, 20.862], [6.05, 9.467, 22.801], [6.074, 7.055, 19.306], [8.112, 8.264, 26.298], [14.309, -0.081, 24.742], [16.367, 1.103, 20.855], [14.312, 2.308, 22.798], [14.308, -0.091, 19.284], [16.378, 1.112, 26.298], [12.244, 3.494, 24.742], [14.3, 4.688, 20.859], [12.239, 5.879, 22.797], [12.227, 3.506, 19.29], [14.313, 4.683, 26.297], [10.179, 7.07, 24.745], [12.246, 8.272, 20.863], [10.181, 9.454, 22.812], [10.178, 7.084, 19.306], [12.244, 8.257, 26.3], [18.44, -0.083, 24.744], [20.507, 1.109, 20.852], [18.443, 2.291, 22.798], [18.439, -0.075, 19.294], [20.504, 1.111, 26.302], [16.373, 3.493, 24.739], [18.443, 4.677, 20.863], [16.372, 5.88, 22.791], [16.359, 3.477, 19.308], [18.439, 4.689, 26.295], [14.31, 7.07, 24.742], [16.382, 8.265, 20.857], [14.318, 9.449, 22.799], [14.31, 7.088, 19.309], [16.371, 8.262, 26.299], [0.003, -0.02, 16.023], [3.432, 0.818, 16.074], [0.992, 3.254, 15.98], [-1.448, 5.757, 16.194], [-3.763, 8.22, 16.219], [6.747, 1.664, 16.102], [4.384, 4.148, 15.998], [1.918, 6.58, 15.926], [-0.484, 9.014, 16.145], [10.021, 2.538, 16.196], [7.668, 4.987, 16.169], [5.248, 7.448, 16.01], [2.854, 9.929, 16.05], [1.571, 1.143, 14.624], [4.969, 2.218, 14.551], [2.449, 4.54, 14.595], [-0.179, 7.036, 14.595], [-2.424, 9.513, 14.62], [8.154, 3.146, 14.612], [5.958, 5.599, 14.572], [3.344, 8.133, 14.514], [0.768, 10.405, 14.648], [-1.119, 3.945, 14.583], [-3.315, 6.35, 14.612], [6.91, 8.725, 14.623], [10.396, 0.798, 14.588], [-0.438, 1.948, 13.184], [2.902, 2.691, 13.108], [0.491, 5.204, 13.124], [-1.913, 7.687, 13.042], [-4.249, 10.129, 13.019], [6.246, 3.614, 13.062], [3.865, 6.071, 13.176], [1.372, 8.523, 13.147], [5.2, 0.244, 13.104], [9.515, 4.442, 13.036], [7.234, 6.9, 13.006], [4.807, 9.428, 13.177], [8.524, 1.12, 13.16], [0.0, 0.0, 10.162], [3.335, 0.825, 10.162], [0.953, 3.301, 10.162], [-1.429, 5.777, 10.162], [-3.812, 8.253, 10.162], [6.671, 1.651, 10.162], [4.288, 4.126, 10.162], [1.906, 6.602, 10.162], [-0.476, 9.078, 10.162], [10.006, 2.476, 10.162], [7.624, 4.952, 10.162], [5.241, 7.428, 10.162], [2.859, 9.903, 10.162], [1.429, 1.376, 8.674], [4.765, 2.201, 8.674], [2.382, 4.677, 8.674], [0.0, 7.152, 8.674], [-2.382, 9.628, 8.674], [8.1, 3.026, 8.674], [5.718, 5.502, 8.674], [3.335, 7.978, 8.674], [0.953, 10.454, 8.674], [-0.953, 3.851, 8.674], [-3.335, 6.327, 8.674], [6.671, 8.803, 8.674], [10.482, 0.55, 8.674], [-0.476, 1.926, 7.182], [2.859, 2.751, 7.182], [0.476, 5.227, 7.182], [-1.906, 7.703, 7.182], [-4.288, 10.178, 7.182], [6.194, 3.576, 7.182], [3.812, 6.052, 7.182], [1.429, 8.528, 7.182], [5.241, 0.275, 7.182], [9.53, 4.402, 7.182], [7.147, 6.877, 7.182], [4.765, 9.353, 7.182], [8.577, 1.1, 7.182]]}}, {"contact_thickness": "2 layers", "contact_strains": [-0.0249, -0.0249], "area_A2": 177.22, "weight": 0.456, "values": {"electron_barrier_eV": -0.373, "hole_barrier_eV": 1.144, "work_function_of_slab_underside_eV": 5.203, "work_function_of_bare_top_face_eV": 5.252, "vacuum_level_change_on_adding_sheet_eV": -0.101, "rigid_work_of_separation_J_per_m2": 0.283, "spacing_between_outer_planes_A": 3.198}, "largest_force_eV_per_A": 0.015, "structure_from_learned_potential": {"cell_A": [[0.0, 14.305, 0.0], [-12.388, -7.152, 0.0], [0.0, 0.0, 33.667]], "symbols": ["Bi", "Bi", "Se", "Se", "Se", "Bi", "Bi", "Se", "Se", "Se", "Bi", "Bi", "Se", "Se", "Se", "Bi", "Bi", "Se", "Se", "Se", "Bi", "Bi", "Se", "Se", "Se", "Bi", "Bi", "Se", "Se", "Se", "Bi", "Bi", "Se", "Se", "Se", "Bi", "Bi", "Se", "Se", "Se", "Bi", "Bi", "Se", "Se", "Se", "Bi", "Bi", "Se", "Se", "Se", "Bi", "Bi", "Se", "Se", "Se", "Bi", "Bi", "Se", "Se", "Se", "S", "S", "S", "S", "S", "S", "S", "S", "S", "S", "S", "S", "S", "S", "S", "S", "S", "S", "S", "Ta", "Ta", "Ta", "Ta", "Ta", "Ta", "Ta", "Ta", "Ta", "Ta", "Ta", "Ta", "Ta", "Ta", "Ta", "Ta", "Ta", "Ta", "Ta", "S", "S", "S", "S", "S", "S", "S", "S", "S", "S", "S", "S", "S", "S", "S", "S", "S", "S", "S", "S", "S", "S", "S", "S", "S", "S", "S", "S", "S", "S", "S", "S", "S", "S", "S", "S", "S", "S", "Ta", "Ta", "Ta", "Ta", "Ta", "Ta", "Ta", "Ta", "Ta", "Ta", "Ta", "Ta", "Ta", "Ta", "Ta", "Ta", "Ta", "Ta", "Ta", "S", "S", "S", "S", "S", "S", "S", "S", "S", "S", "S", "S", "S", "S", "S", "S", "S", "S", "S"], "positions_A": [[-10.369, 8.139, 25.117], [-8.298, 9.342, 21.217], [-10.359, 10.524, 23.163], [-10.366, 8.15, 19.654], [-8.294, 9.333, 26.666], [-6.239, 8.139, 25.112], [-4.163, 9.343, 21.21], [-6.225, 10.524, 23.148], [-6.24, 8.154, 19.662], [-4.17, 9.333, 26.666], [-8.305, 11.714, 25.118], [-6.227, 12.922, 21.221], [-8.292, 14.102, 23.158], [-8.291, 11.737, 19.662], [-6.232, 12.911, 26.666], [-10.369, 15.293, 25.118], [-8.296, 16.488, 21.23], [-10.363, 17.681, 23.159], [-10.344, 15.289, 19.672], [-8.3, 16.488, 26.666], [-4.173, 11.714, 25.114], [-2.096, 12.918, 21.215], [-4.164, 14.103, 23.16], [-4.154, 11.744, 19.655], [-2.107, 12.908, 26.666], [-6.237, 15.291, 25.118], [-4.166, 16.488, 21.222], [-6.228, 17.687, 23.154], [-6.231, 15.304, 19.661], [-4.172, 16.492, 26.666], [-8.302, 18.87, 25.116], [-6.238, 20.065, 21.216], [-8.293, 21.259, 23.155], [-8.314, 18.87, 19.664], [-6.235, 20.066, 26.665], [-0.044, 11.716, 25.117], [2.023, 12.914, 21.219], [-0.038, 14.103, 23.169], [-0.026, 11.725, 19.655], [2.024, 12.906, 26.667], [-2.108, 15.29, 25.116], [-0.033, 16.488, 21.218], [-2.102, 17.684, 23.16], [-2.094, 15.296, 19.655], [-0.039, 16.486, 26.667], [-4.173, 18.868, 25.115], [-2.094, 20.061, 21.215], [-4.167, 21.26, 23.142], [-4.17, 18.861, 19.664], [-2.107, 20.064, 26.667], [-0.047, 18.867, 25.118], [2.035, 20.062, 21.229], [-0.041, 21.255, 23.155], [-0.021, 18.864, 19.658], [2.027, 20.061, 26.667], [-2.111, 22.444, 25.114], [-0.031, 23.64, 21.221], [-2.105, 24.826, 23.152], [-2.081, 22.446, 19.661], [-0.044, 23.634, 26.666], [-11.106, -4.132, 16.469], [-7.819, -3.744, 16.349], [-9.77, -1.127, 16.448], [-11.733, 1.507, 16.436], [-6.512, -0.741, 16.458], [-8.471, 1.892, 16.475], [-10.449, 4.513, 16.435], [-3.274, -0.363, 16.398], [-5.212, 2.301, 16.408], [-7.174, 4.909, 16.386], [-9.118, 7.513, 16.371], [0.012, 0.023, 16.48], [-1.95, 2.639, 16.456], [-3.936, 5.286, 16.29], [-5.876, 7.909, 16.243], [-0.654, 5.673, 16.36], [-2.619, 8.28, 16.251], [-4.555, 10.922, 16.29], [-1.293, 11.268, 16.359], [-9.696, -3.002, 14.87], [-6.331, -2.487, 14.819], [-8.246, 0.043, 14.88], [-10.173, 2.611, 14.869], [-5.086, 0.451, 14.861], [-7.02, 2.986, 14.851], [-8.976, 5.542, 14.838], [-1.684, 0.765, 14.873], [-3.6, 3.289, 14.838], [-5.752, 5.939, 14.755], [-7.753, 8.716, 14.816], [-10.906, -5.977, 14.871], [-0.445, 3.723, 14.854], [-2.349, 6.296, 14.791], [-4.363, 9.07, 14.743], [-11.404, -0.338, 14.848], [-0.941, 9.371, 14.802], [-2.932, 12.152, 14.844], [-12.149, 5.388, 14.875], [-11.327, -2.238, 13.286], [-8.083, -1.866, 13.32], [-9.963, 0.767, 13.271], [-11.918, 3.432, 13.312], [-6.751, 1.141, 13.265], [-8.703, 3.752, 13.252], [-10.646, 6.43, 13.292], [-3.467, 1.471, 13.293], [-5.421, 4.095, 13.289], [-7.443, 6.79, 13.284], [-9.399, -4.854, 13.259], [-0.216, 1.886, 13.268], [-2.163, 4.481, 13.238], [-4.136, 7.137, 13.272], [-6.128, 9.832, 13.288], [-0.838, 7.514, 13.278], [-2.781, 10.197, 13.302], [-4.756, -1.471, 13.314], [-1.486, 13.21, 13.259], [-11.084, -4.141, 10.111], [-7.824, -3.764, 10.111], [-9.78, -1.129, 10.111], [-11.736, 1.506, 10.111], [-6.52, -0.753, 10.111], [-8.476, 1.882, 10.111], [-10.432, 4.517, 10.111], [-3.26, -0.376, 10.111], [-5.216, 2.259, 10.111], [-7.172, 4.894, 10.111], [-9.128, 7.529, 10.111], [0.0, 0.0, 10.111], [-1.956, 2.635, 10.111], [-3.912, 5.27, 10.111], [-5.868, 7.905, 10.111], [-0.652, 5.647, 10.111], [-2.608, 8.282, 10.111], [-4.564, 10.917, 10.111], [-1.304, 11.293, 10.111], [-9.563, -3.012, 8.56], [-6.303, -2.635, 8.56], [-8.259, 0.0, 8.56], [-10.215, 2.635, 8.56], [-4.999, 0.376, 8.56], [-6.955, 3.012, 8.56], [-8.911, 5.647, 8.56], [-1.739, 0.753, 8.56], [-3.695, 3.388, 8.56], [-5.651, 6.023, 8.56], [-7.607, 8.658, 8.56], [-10.867, -6.023, 8.56], [-0.435, 3.764, 8.56], [-2.391, 6.4, 8.56], [-4.347, 9.035, 8.56], [-11.519, -0.376, 8.56], [-1.087, 9.411, 8.56], [-3.043, 12.046, 8.56], [-12.171, 5.27, 8.56], [-11.302, -2.259, 7.0], [-8.042, -1.882, 7.0], [-9.998, 0.753, 7.0], [-11.954, 3.388, 7.0], [-6.738, 1.129, 7.0], [-8.694, 3.764, 7.0], [-10.65, 6.4, 7.0], [-3.477, 1.506, 7.0], [-5.434, 4.141, 7.0], [-7.39, 6.776, 7.0], [-9.346, -4.894, 7.0], [-0.217, 1.882, 7.0], [-2.173, 4.517, 7.0], [-4.13, 7.152, 7.0], [-6.086, 9.788, 7.0], [-0.869, 7.529, 7.0], [-2.825, 10.164, 7.0], [-4.782, -1.506, 7.0], [-1.521, 13.176, 7.0]]}, "structure_after_dft": {"cell_A": [[0.0, 14.305, 0.0], [-12.388, -7.152, 0.0], [0.0, 0.0, 33.667]], "symbols": ["Bi", "Bi", "Se", "Se", "Se", "Bi", "Bi", "Se", "Se", "Se", "Bi", "Bi", "Se", "Se", "Se", "Bi", "Bi", "Se", "Se", "Se", "Bi", "Bi", "Se", "Se", "Se", "Bi", "Bi", "Se", "Se", "Se", "Bi", "Bi", "Se", "Se", "Se", "Bi", "Bi", "Se", "Se", "Se", "Bi", "Bi", "Se", "Se", "Se", "Bi", "Bi", "Se", "Se", "Se", "Bi", "Bi", "Se", "Se", "Se", "Bi", "Bi", "Se", "Se", "Se", "S", "S", "S", "S", "S", "S", "S", "S", "S", "S", "S", "S", "S", "S", "S", "S", "S", "S", "S", "Ta", "Ta", "Ta", "Ta", "Ta", "Ta", "Ta", "Ta", "Ta", "Ta", "Ta", "Ta", "Ta", "Ta", "Ta", "Ta", "Ta", "Ta", "Ta", "S", "S", "S", "S", "S", "S", "S", "S", "S", "S", "S", "S", "S", "S", "S", "S", "S", "S", "S", "S", "S", "S", "S", "S", "S", "S", "S", "S", "S", "S", "S", "S", "S", "S", "S", "S", "S", "S", "Ta", "Ta", "Ta", "Ta", "Ta", "Ta", "Ta", "Ta", "Ta", "Ta", "Ta", "Ta", "Ta", "Ta", "Ta", "Ta", "Ta", "Ta", "Ta", "S", "S", "S", "S", "S", "S", "S", "S", "S", "S", "S", "S", "S", "S", "S", "S", "S", "S", "S"], "positions_A": [[-10.364, 8.138, 24.987], [-8.303, 9.335, 21.1], [-10.364, 10.52, 23.048], [-10.373, 8.141, 19.541], [-8.293, 9.33, 26.541], [-6.234, 8.138, 24.982], [-4.166, 9.334, 21.1], [-6.229, 10.52, 23.032], [-6.245, 8.144, 19.548], [-4.168, 9.326, 26.54], [-8.298, 11.712, 24.984], [-6.233, 12.913, 21.096], [-8.298, 14.095, 23.039], [-8.297, 11.726, 19.535], [-6.231, 12.906, 26.54], [-10.364, 15.289, 24.985], [-8.302, 16.478, 21.098], [-10.363, 17.674, 23.044], [-10.354, 15.279, 19.538], [-8.301, 16.482, 26.539], [-4.166, 11.712, 24.984], [-2.099, 12.908, 21.101], [-4.168, 14.092, 23.048], [-4.157, 11.733, 19.541], [-2.105, 12.903, 26.543], [-6.233, 15.288, 24.985], [-4.171, 16.475, 21.101], [-6.235, 17.676, 23.038], [-6.238, 15.294, 19.536], [-4.173, 16.486, 26.542], [-8.299, 18.867, 24.985], [-6.243, 20.052, 21.102], [-8.296, 21.254, 23.039], [-8.321, 18.86, 19.542], [-6.236, 20.061, 26.539], [-0.039, 11.713, 24.986], [2.019, 12.906, 21.1], [-0.039, 14.096, 23.058], [-0.033, 11.716, 19.539], [2.025, 12.903, 26.543], [-2.104, 15.287, 24.988], [-0.039, 16.477, 21.101], [-2.108, 17.673, 23.047], [-2.102, 15.284, 19.543], [-0.039, 16.482, 26.544], [-4.17, 18.865, 24.984], [-2.1, 20.048, 21.102], [-4.171, 21.251, 23.025], [-4.178, 18.847, 19.547], [-2.106, 20.056, 26.54], [-0.041, 18.863, 24.986], [2.029, 20.054, 21.098], [-0.043, 21.247, 23.036], [-0.033, 18.848, 19.541], [2.029, 20.056, 26.54], [-2.104, 22.44, 24.983], [-0.032, 23.631, 21.099], [-2.103, 24.819, 23.039], [-2.088, 22.433, 19.546], [-0.041, 23.626, 26.54], [-11.091, -4.152, 16.448], [-7.82, -3.768, 16.295], [-9.762, -1.13, 16.409], [-11.725, 1.499, 16.372], [-6.518, -0.719, 16.396], [-8.471, 1.896, 16.503], [-10.458, 4.506, 16.386], [-3.26, -0.328, 16.356], [-5.214, 2.306, 16.386], [-7.189, 4.898, 16.323], [-9.152, 7.51, 16.323], [-0.007, 0.022, 16.48], [-1.939, 2.655, 16.441], [-3.911, 5.288, 16.24], [-5.875, 7.9, 16.173], [-0.626, 5.639, 16.303], [-2.603, 8.276, 16.179], [-4.563, 10.932, 16.215], [-1.314, 11.296, 16.306], [-9.697, -3.012, 14.836], [-6.384, -2.47, 14.776], [-8.289, 0.101, 14.841], [-10.105, 2.603, 14.833], [-5.047, 0.466, 14.808], [-7.028, 2.92, 14.821], [-9.003, 5.562, 14.779], [-1.651, 0.817, 14.821], [-3.603, 3.268, 14.81], [-5.733, 5.893, 14.715], [-7.778, 8.665, 14.762], [-10.983, -6.003, 14.815], [-0.397, 3.65, 14.799], [-2.288, 6.274, 14.735], [-4.347, 9.073, 14.683], [-11.396, -0.362, 14.79], [-0.919, 9.434, 14.758], [-2.963, 12.216, 14.783], [-12.146, 5.42, 14.835], [-11.331, -2.251, 13.231], [-8.11, -1.84, 13.278], [-9.98, 0.774, 13.2], [-11.883, 3.446, 13.277], [-6.751, 1.12, 13.211], [-8.686, 3.751, 13.205], [-10.651, 6.435, 13.218], [-3.456, 1.465, 13.233], [-5.428, 4.058, 13.253], [-7.428, 6.769, 13.232], [-9.415, -4.865, 13.226], [-0.219, 1.879, 13.148], [-2.153, 4.457, 13.203], [-4.124, 7.121, 13.242], [-6.14, 9.831, 13.26], [-0.829, 7.539, 13.237], [-2.776, 10.215, 13.258], [-4.786, -1.473, 13.258], [-1.483, 13.224, 13.211], [-11.084, -4.141, 10.291], [-7.824, -3.764, 10.291], [-9.78, -1.129, 10.291], [-11.736, 1.506, 10.291], [-6.52, -0.753, 10.291], [-8.476, 1.882, 10.291], [-10.432, 4.517, 10.291], [-3.26, -0.376, 10.291], [-5.216, 2.259, 10.291], [-7.172, 4.894, 10.291], [-9.128, 7.529, 10.291], [0.0, 0.0, 10.291], [-1.956, 2.635, 10.291], [-3.912, 5.27, 10.291], [-5.868, 7.905, 10.291], [-0.652, 5.647, 10.291], [-2.608, 8.282, 10.291], [-4.564, 10.917, 10.291], [-1.304, 11.293, 10.291], [-9.563, -3.012, 8.739], [-6.303, -2.635, 8.739], [-8.259, 0.0, 8.739], [-10.215, 2.635, 8.739], [-4.999, 0.376, 8.739], [-6.955, 3.012, 8.739], [-8.911, 5.647, 8.739], [-1.739, 0.753, 8.739], [-3.695, 3.388, 8.739], [-5.651, 6.023, 8.739], [-7.607, 8.658, 8.739], [-10.867, -6.023, 8.739], [-0.435, 3.764, 8.739], [-2.391, 6.4, 8.739], [-4.347, 9.035, 8.739], [-11.519, -0.376, 8.739], [-1.087, 9.411, 8.739], [-3.043, 12.046, 8.739], [-12.171, 5.27, 8.739], [-11.302, -2.259, 7.181], [-8.042, -1.882, 7.181], [-9.998, 0.753, 7.181], [-11.954, 3.388, 7.181], [-6.738, 1.129, 7.181], [-8.694, 3.764, 7.181], [-10.65, 6.4, 7.181], [-3.477, 1.506, 7.181], [-5.434, 4.141, 7.181], [-7.39, 6.776, 7.181], [-9.346, -4.894, 7.181], [-0.217, 1.882, 7.181], [-2.173, 4.517, 7.181], [-4.13, 7.152, 7.181], [-6.086, 9.788, 7.181], [-0.869, 7.529, 7.181], [-2.825, 10.164, 7.181], [-4.782, -1.506, 7.181], [-1.521, 13.176, 7.181]]}}], "notes_on_the_results": {"notes": ["in the first cell, the contact's top layer has distorted, by up to 0.27 Å, as in a charge density wave that fits this cell or by the sheet's pull, while the slab's bottom was held flat, so the barriers include any change that this makes in the contact", "in the second cell, the contact's top layer has distorted, by up to 0.18 Å, as in a charge density wave that fits this cell or by the sheet's pull, while the slab's bottom was held flat, so the barriers include any change that this makes in the contact", "a negative electron barrier means that there is none, and its size is overstated, by up to 0.51 eV, since in the slab's own method, which has no spin–orbit coupling, that band begins to fill so much later"]}, "run_times": ["starting structure from the learned potential PET-MAD, 2 runs (123 to 174 atoms): 93 to 111 s each on 16 vCPUs (AMD EPYC).", "r²SCAN+rVV10 relaxation in our DFT code, 2 runs (123 to 174 atoms): 775 to 4,083 s each on 60 vCPUs (AMD EPYC).", "r²SCAN+rVV10 single point in our DFT code, 2 runs (123 to 174 atoms): 149 to 334 s each on 60 vCPUs (AMD EPYC).", "r²SCAN+rVV10 single points on the whole and its two parts in our DFT code, 2 runs (123 to 174 atoms): 366 to 396 s each on 60 vCPUs (AMD EPYC).", "single point in r²SCAN+rVV10, in our DFT code (78 atoms): 175 s on 16 vCPUs (Intel Xeon).", "single point in r²SCAN+rVV10, in our DFT code (114 atoms): 473 s on 32 vCPUs (Intel Xeon).", "HSE06 run on the free sheet of Bi₂Se₃ for its spin–orbit shifts, without the coupling, started from r²SCAN, in our DFT code (5 atoms): 58 s on 16 vCPUs (Intel Xeon).", "HSE06 run on the free sheet of Bi₂Se₃ for its spin–orbit shifts, with the coupling, started from r²SCAN, in our DFT code (5 atoms): 725 s on 16 vCPUs (Intel Xeon)."]}